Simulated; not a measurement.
{"film": "amorphous In–Ga oxide (In:Ga = 2:1)", "defect": "one added H", "series": "Added H atoms in amorphous In–Ga oxide (In:Ga = 2:1), from site to site", "method": "Plane-wave PAW DFT in our DFT code, at the one k-point (¼, ¼, ¼) and at the film's own fixed lattice. r²SCAN found the structures, with the middle of a smooth cutoff at 330 eV in the searches and then at 540 eV. HSE06, DD-PBE0 and HISS are single points at those structures, at 510 eV. DD-PBE0 has 1/ε∞ = 0.259 of exact exchange, by the film's calculated ε∞, and HISS is a double range-separated hybrid. An even number of electrons was relaxed without spin, and then tested for a lower magnetic state in r²SCAN, but in the hybrids only at saddles with a narrow gap. \"HSE06, relaxed\" is no single point, but has each structure converged again in HSE06. At each charge DFT relaxed starting structures about the site, and for a full shell that stayed there a learned potential proposed more. The lowest form at the site was taken, which needn't be the lowest in the cell. Where hops were searched, it then settled, step by step, into any lower minimum that it reaches with its electrons kept, either over less than 0.2 eV or, if that minimum is no hop away, by a way no higher than its lowest hop. Values are for the settled form unless they say otherwise. H was searched throughout one sphere, of radius 3.5 Å about an O, so its forms lie at different places. At +1 it's a hydroxyl. At −1 it was searched as H⁻ on metal, and separately as a hydroxyl beside two electrons that metals trap within 4.2 Å of the H, and a level takes the lower of those in each method unless it says otherwise. That second search mostly began by drawing two metals together as the O between them made way. It had no learned potential, hops or settling, so how fast its form arises is unknown, and charge 0 wasn't started from it. A formation energy has the Fermi level at the conduction edge, counts O from ½O₂ and H from ½H₂ at rest, and has Kumagai and Oba's correction for a charge's images. A level (q/q′) is the Fermi level at which those charges tie. Levels are counted from the same method's conduction edge in the perfect cell, with its atoms at rest, so a negative one is in the gap and a positive one in the band. That edge is at Γ, from a 2×2×2 mesh. Electrons that spread over more than a quarter of the atoms are the band's, and give no value. Atoms' shares and charges, lengths and harmonic wavenumbers are r²SCAN's. A free energy adds the ideal gas and three modes for each atom that comes or goes, and no other change in the film's vibrations or edges. To see whether the glass itself had relaxed, each full shell's form was undone, with any missing O put back in the best of up to 25 holes. A form one hop away wasn't, and may include such a gain. It's the end of one of the lowest few hops, and others may end lower. In, Ga and Zn count as bonded to O within 2.65, 2.35 and 2.5 Å, and to H within 2.45, 2.2 and 2.25. A bond to O is broken or made if it passes that by 0.15 Å on both sides. Coordinates are in Å from the O, the vacant site, the H or the middle of two H.", "film's_making": "The film is modelled by 8 cubic, periodic and stoichiometric cells of 180 atoms, with no surface and no hydrogen of their own. A learned potential cooled each from a melt, at 10 K/ps from 1,900 to 700 K, at no pressure. r²SCAN relaxed the cells to zero pressure, though a cube keeps a shear stress of about 1 GPa, and aged them: it put a vacancy (neutral, and +2) or a proton at each O, or a hydride beside each metal atom, relaxed, undid that and relaxed again, and kept any form that was over 0.04 eV lower with no O–O or metal–metal bond. A wider search can still find lower ones. A sputtered or ALD film isn't made so, and its structure may differ.", "known_errors": "At 34 sites r²SCAN's search was repeated with twice the effort and another seed. Of their 60 forms, 49 kept their energy within 0.05 eV. Seven came out lower, by up to 0.4 eV (about 30% of r²SCAN's gap), and four higher, by up to 0.75. Forms in five compositions were relaxed again in cells eight times as large, in r²SCAN at the lower cutoff and with no new search. Some bare vacancies then gave their electrons to the band, and fell by 0.4 to 1.5 eV (30% of r²SCAN's gap or more), so the small cell can hold forms that a film wouldn't. They were all three neutral ones whose filled level lay within 0.3 eV of the conduction edge, three of 13 from there to 0.7, and seven of nine at +1 within 0.6, but none of 13 deeper forms. With electrons kept at the defect, 39 levels moved by 0.05 eV (root mean square; 4% of that gap), and 81 formation energies by 0.06, but 20 others, in which more than five atoms move over 0.5 Å, by 0.18 (15%). At the same structures, 16 r²SCAN levels differed in VASP by 0.04 eV, and 40 formation energies by 0.07 (root mean squares; 3 and 5% of the gap). From each method's conduction edge, 29 levels lay on average 0.57 eV higher in r²SCAN than in the RPA with G₀W₀'s edge, and 0.40 higher in HSE06 (19 and 14% of G₀W₀'s gap). DD-PBE0's and HISS's differed from the RPA's by 2 and 5% of it (root mean squares), though their gaps are 17% wider. Those tests were made before the hydroxyl was searched at −1. With about twice the starts its energy stayed within 0.05 eV at 17 of 24 sites, fell at six, by up to 0.3 eV (about 25% of r²SCAN's gap), and rose at one, by 0.4. A site then also starts from the whole cell's other minima, which lowered about one in eight, by a median of 0.3 eV and up to 1.2. Others may be missed by as much. In cells eight times as large, 20 forms with two electrons trapped beside one H were relaxed again too. Five of the nine whose filled level lay over r²SCAN's conduction edge or within 0.3 eV of it gave them to the band, but none of 11 deeper ones. With their electrons kept, their levels moved by 0.05 eV (root mean square; 3% of r²SCAN's gap). With the hydroxyl, 13 r²SCAN levels differed in VASP by 0.02 eV (2% of the gap), and 11 lay on average 0.57 eV over the RPA's, HSE06's 0.36 over, DD-PBE0's 0.04 under and HISS's 0.06 over (19, 12, 1 and 2% of G₀W₀'s gap). The correction for images puts its whole charge at the H, which by a model of two point charges lowers its level by about 0.02 eV.", "lab_check": "We found no measured thermodynamic level or formation energy of this defect in an amorphous film, so those and their trends with composition are unchecked. r²SCAN and HSE06 make H a shallow donor in crystalline ZnO, In₂O₃ and β-Ga₂O₃, as H or muonium is observed to be, while DD-PBE0 and HISS put its (+1/−1) level 0.3 eV under β-Ga₂O₃'s conduction edge. In dense amorphous InGaZnO₄ each method makes the lowest H⁺ stabler than the lowest H⁻ up to the conduction edge, in all eight cells, and in HSE06 no neutral atom was stable at any of 58 sites, as measured carriers and muons imply. A hydroxyl beside two trapped electrons, which was searched after that check, is stabler than the cell's lowest H⁺ at the edge in one of them in DD-PBE0 and HISS, and in none in r²SCAN or HSE06. With no bar set, H⁻'s filled level there (at the 50 or so sites where it stood out from the valence band) was on average 27% shallower in HSE06 than a measured state that grows with H but may be OH's, and 3 to 6% deeper in HISS and DD-PBE0. Five of hydrogen's harmonic wavenumbers in crystalline ZnO and In₂O₃ were 5.3% from measured ones in r²SCAN (root mean square, with the stretches' anharmonicity taken out), which just misses our bar of 5%. HSE06's gap of amorphous InGaZnO₄ is 21% under measured ones, and DD-PBE0's and HISS's are 8 to 9% over.", "cell": {"atoms": "In48 Ga24 O108", "side_Å": 13.11, "film's_density_g/cm³": 6.44}, "site": "cell 8, site 99, an O that was chosen at random, apart from its cell's others", "cell's_gap_eV": {"r²SCAN": 1.36, "HSE06": 2.33, "DD-PBE0": 3.1, "HISS": 3.3, "HSE06, relaxed": 2.37}, "calculated_static_permittivity_in_the_correction": 14.8, "charges": [{"charge": "+1", "starting_structures": "53, of which 11 went to another place or bonding", "hydrogen_is": "a hydroxyl", "hydrogen": [{"nearest_O_Å": 0.969, "next_O_Å": 2.22, "between_those_O_Å": 3.08, "nearest_O's_metals": "In at 2.15 Å (6 O), In at 2.16 Å (6 O)", "Bader_charge_e": 0.56}], "from_the_chosen_site_Å": 2.73, "film's_change": {"furthest_move": "Ga by 1.16 Å", "move_over_0.5_Å": "1 Ga and 3 O", "bonds_broken": "4 In–O and 1 Ga–O", "bonds_made": "3 In–O and 1 Ga–O"}, "atoms_within_3.5_Å_xyz": "H 0.00 0.00 0.00; O 0.09 0.74 0.62; O -1.10 -1.84 -0.58; O 1.80 0.61 -1.57; In 0.14 -0.29 2.52; In 1.38 2.25 -0.20; In -0.19 -1.34 -2.43; O 0.86 -2.06 1.73; O 1.42 -2.24 -1.20; Ga 2.65 -0.85 -0.90; O -1.95 -0.41 2.18; In -2.75 -1.19 0.35; In -2.09 1.62 -1.48; O -3.01 0.93 0.25; O -1.94 -0.13 -2.54; O -0.39 2.97 -1.27; Ga -2.25 1.60 1.82; In 0.04 -3.30 0.26", "H's_wavenumbers_cm⁻¹": [3666, 881, 645], "formation_energy_eV": {"r²SCAN": -0.85, "HSE06": -0.79, "DD-PBE0": -0.47, "HISS": -0.56, "HSE06, relaxed": -0.84}, "of_which_the_images'_correction_in_r²SCAN_eV": 0.07, "to_add_for_a_free_energy_eV": {"for its H, against 0.05 bar of H₂": {"100 °C": 0.44}}}, {"charge": "0", "searched_without": "any start from the hydroxyl beside trapped electrons, which with one electron may be a form too, and the lowest", "starting_structures": "2, of which 2 gave electrons to the conduction band", "no_form": "r²SCAN found none here, and the hybrids weren't tried."}, {"charge": "−1", "searched_as": "H⁻ on metal", "starting_structures": "45, of which 4 went to another place or bonding and 14 gave electrons to the conduction band", "hydrogen_is": "H on metal", "hydrogen": [{"nearest_O_Å": 2.212, "its_metals": "Ga at 1.77 Å (4 O), In at 1.88 Å (5 O)", "Bader_charge_e": -0.45}], "from_the_chosen_site_Å": 3.18, "film's_change": {"furthest_move": "O by 0.44 Å", "bonds_broken": "1 In–O", "bonds_made": "1 In–O"}, "atoms_within_3.5_Å_xyz": "H 0.00 0.00 0.00; Ga -1.44 -0.95 -0.37; In 0.51 -0.34 1.78; O -0.03 -1.73 -1.38; O -1.69 -0.45 1.55; O 1.37 1.95 0.14; Ga -0.13 2.32 -0.94; O -0.23 1.09 -2.34; O -1.59 2.22 0.22; O 2.38 -0.93 1.02; Ga 2.81 0.75 -0.19; O 0.02 1.54 2.56; O -2.68 -0.02 -1.45; O 2.61 -0.61 -1.51; Ga -1.88 1.50 1.97; In 1.05 -0.54 -3.01; O 0.47 -2.93 1.48; In 1.92 -2.70 -0.19", "H's_wavenumbers_cm⁻¹": [1388, 1268, 795], "highest_filled_Kohn–Sham_level_with_over_8%_on_H,_where_near_or_over_the_valence_edge_eV": {"r²SCAN": -0.76, "HSE06": -1.55, "DD-PBE0": -2.31, "HISS": -2.35, "HSE06, relaxed": -1.59}, "formation_energy_eV": {"r²SCAN": 2.11, "HSE06": 1.98, "DD-PBE0": 1.64, "HISS": 1.62, "HSE06, relaxed": 1.94}, "of_which_the_images'_correction_in_r²SCAN_eV": 0.09, "a_lower_form_one_hop_away": {"hop": "H moves among the metals", "barrier_in_r²SCAN_eV": 0.43, "formation_energy_eV": {"r²SCAN": 1.69, "HSE06": 1.5, "DD-PBE0": 1.15, "HISS": 1.03, "HSE06, relaxed": 1.46}}, "to_add_for_a_free_energy_eV": {"for its H, against 0.05 bar of H₂": {"100 °C": 0.33, "250 °C": 0.46}}}, {"charge": "−1", "searched_as": "a hydroxyl beside two trapped electrons", "starting_structures": "100, of which 64 gave electrons to the conduction band, 5 went to another place or bonding and 1 trapped their charge elsewhere in the film", "hydrogen_is": "a hydroxyl", "hydrogen": [{"nearest_O_Å": 1.006, "next_O_Å": 1.5, "between_those_O_Å": 2.49, "nearest_O's_metals": "In at 2.15 Å (5 O), In at 2.18 Å (7 O), In at 2.32 Å (5 O)", "Bader_charge_e": 0.62}], "trapped_electrons": {"of_the_highest_filled_level": "In with 5 O has 20% (and gains 0.55 e), In with 5 O has 19% (and gains 0.55 e)", "closest_of_those_metals": "In–In at 2.87 Å, against 3.49 in the perfect film"}, "from_the_chosen_site_Å": 3.05, "film's_change": {"furthest_move": "O by 2.01 Å", "move_over_0.5_Å": "1 O", "bonds_broken": "1 In–O", "bonds_made": "1 In–O and 1 Ga–O"}, "atoms_within_3.5_Å_xyz": "H 0.00 0.00 0.00; O -0.68 -0.27 -0.69; O 1.19 0.31 0.85; Ga 2.22 -0.94 -0.13; In 1.50 2.02 -0.34; O 2.06 0.25 -1.58; In 0.42 -0.48 2.63; In 0.07 -1.34 -2.40; O -1.66 -0.59 2.15; In -2.24 -1.67 0.31; In -2.16 1.11 -1.52; O 1.49 -2.41 -1.03; O -0.22 2.68 -1.35; O 1.10 -2.28 1.73; Ga -2.15 1.34 1.85; O -3.08 0.54 0.37; O -0.49 1.47 3.13", "H's_wavenumbers_cm⁻¹": [2813, 1167, 1110], "trapped_electrons'_Kohn–Sham_level_eV": {"r²SCAN": -0.36, "HSE06": -0.91, "DD-PBE0": -1.63, "HISS": -1.46, "HSE06, relaxed": -1.06}, "formation_energy_eV": {"r²SCAN": 1.22, "HSE06": 1.05, "DD-PBE0": 0.72, "HISS": 0.83, "HSE06, relaxed": 1.01}, "of_which_the_images'_correction_in_r²SCAN_eV": 0.07, "to_add_for_a_free_energy_eV": {"for its H, against 0.05 bar of H₂": {"100 °C": 0.43}}, "relaxed_at_+1,_in_r²SCAN_at_the_lower_cutoff": {"over_the_form_given_at_+1_eV": 0.44, "film's_furthest_atom_from_its_first_place_Å": 0.47}}], "level_(+1/−1)_from_the_conduction_edge_eV": {"r²SCAN": 1.04, "HSE06": 0.92, "DD-PBE0": 0.59, "HISS": 0.69, "HSE06, relaxed": 0.92}, "that_level_with_each_form_at_−1_eV": {"searched as H⁻ on metal": {"r²SCAN": 1.48, "HSE06": 1.38, "DD-PBE0": 1.05, "HISS": 1.09, "HSE06, relaxed": 1.39}, "searched as a hydroxyl beside two trapped electrons": {"r²SCAN": 1.04, "HSE06": 0.92, "DD-PBE0": 0.59, "HISS": 0.69, "HSE06, relaxed": 0.92}}, "that_level_with_the_lower_forms_one_hop_away_eV": {"r²SCAN": 1.04, "HSE06": 0.92, "DD-PBE0": 0.59, "HISS": 0.69, "HSE06, relaxed": 0.92}, "stable_charge_at_the_conduction_edge,_before_any_hop": {"r²SCAN": "+1", "HSE06": "+1", "DD-PBE0": "+1", "HISS": "+1", "HSE06, relaxed": "+1"}, "those_methods_agree_on_it": true, "notes": ["At charge +1, the film doesn't go back once the defect is undone, but in r²SCAN stays 0.12 eV over where it began."], "note_on_the_runs": "A run of rough relaxations has up to four, with the time of all and the steps of the longest.", "run_times": ["rough r²SCAN relaxations of a search, in our DFT code, 32 runs (180 to 181 atoms): 48 to 911 s each on 8 vCPUs (AMD EPYC).", "relaxations with a learned potential, and not DFT, 2 runs (181 atoms): 7 to 9 s each on one shared H100.", "r²SCAN relaxation and single point, in our DFT code, 5 runs (180 to 181 atoms): 166 to 880 s each on 8 vCPUs (AMD EPYC, Intel Xeon).", "single points in HSE06, DD-PBE0, HISS, with the search for lower states, in our DFT code, 3 runs (180 to 181 atoms): 38 s each on one H200.", "HSE06 relaxation and single point, in our DFT code, 3 runs (180 to 181 atoms): 20 to 24 s each on one H200.", "r²SCAN force constants by finite differences, in our DFT code, 3 runs (181 atoms): 228 to 889 s each on 8 vCPUs (AMD EPYC, Intel Xeon).", "the molecule H₂ in each method, in our DFT code (2 atoms): 61 s on one H200.", "rough r²SCAN relaxations of a search, in our DFT code, 27 runs (180 to 181 atoms): 238 to 2,310 s each on 4 vCPUs (AMD EPYC, Intel Xeon).", "single points in HSE06, DD-PBE0, HISS, with the search for lower states, in our DFT code (181 atoms): 48 s on one H100.", "HSE06 relaxation and single point, in our DFT code (181 atoms): 36 s on one H100.", "single points in r²SCAN, HSE06, DD-PBE0, HISS, with the search for lower states, in our DFT code (180 atoms): 149 s on one H200.", "single points in HSE06, with the search for lower states, in our DFT code (180 atoms): 36 s on one H200."]}